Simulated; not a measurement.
{"fragment": "CH3", "formula": "CH3", "covered_by": "P*, 6 in the cell, or 5.9 a nm²", "face": "RhAl(110)", "about": "Part of a network of reactions for the thermal atomic layer deposition of RhAl on itself. The slab was cut from the crystal at rev-vdW-DF2's lattice (a = 2.990 Å), and is 6.4 Å thick, with its lowest 50% of atoms held and Al and Rh outermost. In rev-vdW-DF2 it had the lowest surface energy of 8 endings of 5 low-index faces that aren't polar, each in its smallest cell, at chemical potentials midway between those of the film's equilibria with its two neighbouring solids. In rev-vdW-DF2's tests of this slab with Cl, CO and an adatom, a finer k-mesh than the energies' moved an energy of adsorption by up to 0.04 eV (2.3%), a wider cell (where the site was the same) by 0.009 eV (0.5%), and more held layers by 0.06 eV (3.7%), where the percentages are of those energies' mean size.", "method": "Plane-wave PAW DFT in our DFT code. rev-vdW-DF2 made the structures and vibrations, from starts that learned potentials proposed, and r²SCAN+rVV10, optB88-vdW and RPBE are single points on those structures. optB88-vdW is close kin to rev-vdW-DF2, so their agreement shows little. RPBE has no dispersion, so it binds large fragments too weakly, to the slab and to each other. A star marks what is adsorbed. Energies are electronic, with no zero-point energy unless they say so. PET-MAD ran with D3 dispersion. The slab is Al32Rh32, with its lowest 32 atoms held, in a cell of 1.01 nm² by 25 Å, with a dipole correction. Its k-mesh is 2×2 shifted for structures and 3×3 for energies, which are extrapolated from a Gaussian smearing of 0.2 eV. Each energy had a search for lower electronic states. rev-vdW-DF2's also tested for a magnet, and the other methods have spin only where it found one. In a bond or a structure the slab's atoms are marked (s) and the layer's (l), and z is from the slab's highest atom under the layer alone. Atoms count as bonded within 1.22 times the sum of their covalent radii plus 0.1 Å, and hollows of different stacking aren't told apart. Wavenumbers are with the slab held still, so by the reduced mass the stretch of a bond to one of its atoms is too low, by up to about half where that atom is much the lighter. The layer is held still too, so the stretch of a heavy atom's bond to one of its light atoms can be several times too low. The layer serves as the surface. Its atoms stay near their places in the lowest arrangement found in which all touch the slab, and none of the slab's moves by over about 1.8 Å. Each energy is taken against that layer alone. Whatever the equation names is added to the whole layer. Whether such a layer would form, or last at a process's temperature, isn't tested here.", "the_layer_alone_in_rev-vdW-DF2": {"copies_by_their_bonds": {"P to 1 Al and 1 Rh": 4, "P to 1 Al and 2 Rh": 2}, "contacts_of_bonding_length_between_copies": {"P–P": 5}}, "known_errors": ["Against 9 binding energies of H, O and small molecules on Ru, Rh and Ir, derived from measurements, the mean absolute error was 0.33 eV (29% of the mean size) in rev-vdW-DF2, 0.49 (43%) in r²SCAN+rVV10, 0.33 (29%) in optB88-vdW and 0.29 (25%) in RPBE. In rev-vdW-DF2, all of them were too strong. RPBE's error is mostly that of NH₃ and two alkanes, which it binds too weakly or not at all. In rev-vdW-DF2, 7 differences between them of over 0.2 eV (0.61 on average) were 25% off, and 100% had the right sign. So rev-vdW-DF2 missed our pass mark (0.2 eV and 25%, with differences under 50% off and 85% right in sign). Trends between faces are barely tested. No measured case had a halogen, a precursor or a large ligand, or was on Mo or a compound.", "That check is of clean faces. Among spectators only two values were checked, water's binding among O on Ru and CO's barrier to burning among O on Rh (with 0.44 of a layer, against the measured 0.5), and the mean absolute error was 0.18 eV (20% of the mean size) in rev-vdW-DF2, 0.33 (37%) in r²SCAN+rVV10, 0.18 (21%) in optB88-vdW and 0.27 (30%) in RPBE. These are too few for a pass.", "A lower arrangement may exist. A fragment that is no step's reactant has seldom had such a start.", "Of 161 random states and tops on covered faces, a search twice as long from another seed found one lower by over 0.1 eV for 29 (18%), by 1.12 eV at most, and only a higher one for 25. It found one for 1 of the 2 that had none.", "In 14 random cases with no spin in the narrower cells, VASP's r²SCAN+rVV10 gave the saddles' heights over their two ends within 0.008 eV of this program's on average (1.0% of their mean size), and 0.04 eV at worst."], "search": "The learned potential PET-MAD relaxed 32 starts, and then 16 changes to the lowest. Another learned potential relaxed the lowest again, with more starts. DFT relaxed 2 of the proposed structures.", "reaction": "CH3(g) → CH3*", "its_energy_eV": {"covered": {"rev-vdW-DF2": -2.58, "r²SCAN+rVV10": -2.55, "optB88-vdW": -2.52, "RPBE": -2.17, "range": "0.41 eV, 17% of their mean size (0.06 eV without RPBE)", "signs": "agree"}, "clean": {"rev-vdW-DF2": -1.93, "r²SCAN+rVV10": -1.9, "optB88-vdW": -1.83, "RPBE": -1.36}}, "rise_from_the_clean_face_eV": {"rev-vdW-DF2": -0.65, "r²SCAN+rVV10": -0.65, "optB88-vdW": -0.69, "RPBE": -0.81, "range": "0.16 eV, 23% of their mean size (0.04 eV without RPBE)", "signs": "agree"}, "in_rev-vdW-DF2": {"bonded": "C to 1 P", "bonded_on_the_clean_face": "C to 1 Al and 2 Rh", "bonds_to_the_slab_Å": {"C1–P(l)": [1.83]}, "own_bonds_Å": {"C1–H2": 1.1, "C1–H3": 1.1, "C1–H4": 1.1}, "bader_charge_e": -0.35, "bader_charges_e": {"C1": -0.5, "H2": 0.06, "H3": 0.04, "H4": 0.05}, "work_function_eV": {"the_layer_alone": 5.18, "with_it": 4.66}, "wavenumbers_cm-1": "131 138 180 555 823 835 1249 1388 1392 2933 3021 3038", "structure_Å": "C1 0.00 0.00 3.44; H2 0.55 0.94 3.30; H3 -0.62 0.05 4.34; H4 0.72 -0.83 3.52; P(l) -1.05 -0.28 1.96"}, "run_times": ["a search for a fragment's layers with the learned potential PET-MAD (82 atoms): 1,605 s on 16 vCPUs (AMD EPYC).", "anneals by molecular dynamics, and relaxations with a learned potential, and not DFT (70 atoms): 127 s on one shared H100.", "relaxations with a learned potential, and not DFT, 2 runs (70 to 74 atoms): 1 to 6 s each on one shared H100.", "rev-vdW-DF2 relaxation of a slab in our DFT code, 7 runs (70 to 74 atoms): 47 to 104 s each on 16 vCPUs (AMD EPYC, Intel Xeon).", "rev-vdW-DF2 single point on a slab in our DFT code, with a search for lower electronic states, 4 runs (70 to 74 atoms): 26 to 313 s each on 16 vCPUs (AMD EPYC, Intel Xeon).", "a search for a fragment's poses with the learned potential PET-MAD (74 atoms): 137 s on 16 vCPUs (Intel Xeon).", "r²SCAN+rVV10 single point on a slab in our DFT code, with a search for lower electronic states, 2 runs (70 to 74 atoms): 92 to 97 s each on 16 vCPUs (AMD EPYC).", "optB88-vdW single point on a slab in our DFT code, with a search for lower electronic states, 2 runs (70 to 74 atoms): 43 to 59 s each on 16 vCPUs (Intel Xeon).", "RPBE single point on a slab in our DFT code, with a search for lower electronic states, 2 runs (70 to 74 atoms): 31 to 61 s each on 16 vCPUs (AMD EPYC, Intel Xeon).", "rev-vdW-DF2 force constants of an adsorbate by finite differences in our DFT code (74 atoms): 683 s on 16 vCPUs (Intel Xeon)."]}